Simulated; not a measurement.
{"formula": "CuScZrSe4", "space_group": "Imma", "property": "lattice thermal conductivity", "of": {"temperature_K": 600}, "method": {"name": "the phonons' Boltzmann equation with three-phonon, four-phonon and isotope scattering but none by electrons, and wave-like tunnelling between branches, on forces from r²SCAN", "program": "The DFT code, phono3py 4.13 and FourPhonon 1.3, with our own scripts for the force constants", "known_error": "In our test of r²SCAN near 300 K on 7 crystals with such strongly damped phonons, it was typically a factor of 1.4 from the measured value, and mostly too low. None of those was a metal or a magnet, or held hydrogen."}, "notes": ["The crystal is taken as perfectly ordered, and any mixing of its elements on one kind of site, as in a solid solution, would usually lower the conductivity, and greatly if their masses differ widely.", "The conductivity is a mean over directions, for the perfect lattice as it is at 0 K, whether or not that survives to this temperature.", "The force constants were fitted to the forces in 100 randomly displaced supercells, without the long-range forces of Born charges, which need a gap.", "In r²SCAN the crystal has no gap, or one of under 0.1 eV. Heat that electrons carry, which is most of a good metal's, is left out, and so is their scattering of phonons. In our test, InAs, InSb and black phosphorus, whose calculated gaps are under 0.1 eV, came within 13% of their measured conductivities. Cu, TiC and θ-TaN came within 15% of the lattice's part in published calculations that have that scattering, but W was 4 times as high. Al was about 2 to 3.5 times as high as published even without it. TiN, HfN, TaC and NbC, which were checked for their high values, were 4 to 9 times as high as published lattice parts.", "The strongest bonds set the cubic forces' share, which says little of a loosely held atom.", "The carriers' medians are weighted by the heat that each mode carries, and that of the free path needn't be the product of the other two. These medians follow whichever modes still carry the heat, so more scattering can raise them.", "Branches are counted from the lowest at each wavevector.", "The phonons' mesh has 490 wavevectors, and a listed mode's share of the heat is that of all its equivalent wavevectors together. The modes nearest Γ also stand for the longer waves that the mesh misses, so their shares, and those of the lowest frequencies, depend on the mesh.", "Tunnelling between branches is in the conductivity, and is left out of the shares of the heat and of the medians.", "An element's sites are numbered in the order in which the structure lists them.", "The heat capacity and the diffusivity too are the vibrations' alone.", "The supercells' electrons are smeared by 0.2 eV, which weakens any anomaly that comes from the Fermi surface.", "Wavevectors q are in the reciprocal axes of the conventional cell.", "The remaining notes are on the crystal's structure and ground state.", "r²SCAN puts Cu's and Ag's filled d levels too high, so such a compound's gap is typically 0.6 to 1.1 eV too narrow, and can close."], "caution": "Some of these results are doubtful; see the notes after them.", "values": {"conductivity_W_per_m_K": 1.9, "conductivity_by_axis_W_per_m_K": {"a": 2.0, "b": 1.9, "c": 1.8}, "isotopically_pure_conductivity_W_per_m_K": 1.9, "conductivity_in_100_nm_grains_W_per_m_K": 1.4, "conductivity_by_axis_within_one_100_nm_grain_W_per_m_K": {"a": 1.5, "b": 1.4, "c": 1.3}, "frequency_below_which_heat_is_carried_in_100_nm_grains_cm-1": {"50%": 42, "90%": 130}, "percent_of_heat_by_the_lowest_three_branches_in_100_nm_grains": 77, "lattice_thermal_diffusivity_mm2_per_s": 1.1, "isochoric_heat_capacity_MJ_per_m3_K": 1.76, "heat_carriers": {"median_free_path_nm": 32, "median_speed_km_per_s": 2.2, "median_lifetime_ps": 12, "percent_of_heat_capacity_that_carries_half_the_heat": 0.52}, "frequency_below_which_heat_is_carried_cm-1": {"50%": 35, "90%": 100}, "percent_of_heat_by_frequency_cm-1": {"0 to 20": 21, "20 to 40": 37, "40 to 60": 23, "60 to 80": 6, "80 to 100": 2, "100 to 120": 3, "120 to 140": 1, "140 to 160": 1, "over 160": 4}, "percent_of_heat_by_branch": {"1": 27, "2": 37, "3": 21, "4": 1, "5": 1, "6": 2, "7 to 42": 12}, "modes_that_carry_the_most_heat": [{"branch": 2, "at": "q = (0, 0, 1/5)", "equivalent_wavevectors": 2, "frequency_cm-1": 15, "speed_km_per_s": 2.5, "lifetime_ps": 110, "percent_of_heat": 3.8}, {"branch": 2, "at": "q = (0, 1/7, 0)", "equivalent_wavevectors": 2, "frequency_cm-1": 16, "speed_km_per_s": 2.5, "lifetime_ps": 89, "percent_of_heat": 3.3}, {"branch": 2, "at": "q = (1/7, 0, 0)", "equivalent_wavevectors": 2, "frequency_cm-1": 16, "speed_km_per_s": 2.5, "lifetime_ps": 80, "percent_of_heat": 3.0}, {"branch": 2, "at": "q = (1/7, 1/7, 1/5)", "equivalent_wavevectors": 8, "frequency_cm-1": 27, "speed_km_per_s": 2.4, "lifetime_ps": 29, "percent_of_heat": 3.0}, {"branch": 3, "at": "q = (1/7, 0, 0)", "equivalent_wavevectors": 2, "frequency_cm-1": 29, "speed_km_per_s": 4.6, "lifetime_ps": 23, "percent_of_heat": 2.9}, {"branch": 3, "at": "q = (0, 1/7, 0)", "equivalent_wavevectors": 2, "frequency_cm-1": 28, "speed_km_per_s": 4.4, "lifetime_ps": 24, "percent_of_heat": 2.7}, {"branch": 1, "at": "q = (1/7, 1/7, 0)", "equivalent_wavevectors": 4, "frequency_cm-1": 22, "speed_km_per_s": 2.4, "lifetime_ps": 47, "percent_of_heat": 2.6}, {"branch": 1, "at": "q = (0, 0, 1/5)", "equivalent_wavevectors": 2, "frequency_cm-1": 15, "speed_km_per_s": 2.4, "lifetime_ps": 75, "percent_of_heat": 2.6}], "heat_capacity_weighted_anharmonic_linewidth_percent_of_frequency": 5.4, "cubic_forces_at_classical_thermal_displacements_percent_of_harmonic": 29, "four_phonon_percent_of_heat_carrying_phonons_scattering": 13, "tunnelling_percent_of_conductivity": 15}, "structure": {"cell": {"a": 7.717, "b": 7.732, "c": 10.929}, "sites": [["Cu", "4e", 0, 0.25, 0.6205], ["Sc", "4a", 0, 0, 0], ["Zr", "4c", 0.25, 0.25, 0.25], ["Se", "8h", 0, 0.0046, 0.2488], ["Se", "8i", 0.2437, 0.25, 0.0044]], "relaxed_in": "r²SCAN", "starting_structure": "a calculated one from the Alexandria database"}, "ground_state": {"method": "r²SCAN", "program": "dft", "energy_above_hull_meV_per_atom": 0, "magnetic_order": "none"}, "notes_on_the_results": {"notes": ["The conductivity would be 14% higher without four-phonon scattering, and unchanged in the relaxation-time approximation.", "Our own correction for the longest sound waves, which phono3py's mesh samples poorly, gives 15% of the conductivity.", "The grains' walls are taken to scatter every phonon. The conductivity in grains includes 0.28 W/(m K) of tunnelling, which was calculated again with the walls' scattering added to the modes' widths. The values by axis within one grain include tunnelling.", "Tunnelling isn't calculated again for the mean values without four-phonon scattering and with one isotope of each element, but is held at 0.28 W/(m K).", "By the fitted force constants, the lowest optical mode at Γ is 66 cm⁻¹, with 49% of its kinetic energy on Se (41% on Se2) and 42% on Zr; and the lowest mode of the waves that double the cell, at q = (0, 1/2, 1/2), is 42 cm⁻¹, moving the atoms mostly along a, with 56% of its kinetic energy on Se (39% on Se1 and 17% on Se2) and 32% on Zr. A mode can be low because its atoms are heavy, so these shares needn't show which atom is held most loosely.", "At 600 K its phonons are strongly damped. Heat then also shifts their frequencies, which is left out, and can change the value by a third or more.", "A separate calculation of its harmonic spectrum, by frozen waves, found no imaginary mode at its own wavevectors."]}, "run_times": {"this_property": ["Drawing of randomly displaced supercells: 2 s on 4 vCPUs (AMD EPYC).", "r²SCAN single point, 104 runs: from 21 s (56 atoms, 16 k-points) to 3.0 min (70 atoms, 16 k-points) on 16 vCPUs, summing to 1.9 h.", "phono3py and FourPhonon, phonon Boltzmann transport with three-phonon scattering and randomly sampled four-phonon processes, after a fit of force constants to given forces (14 atoms, 490 three-phonon q-points): 3.5 min on 16 vCPUs (AMD EPYC).", "Together these used 31 vCPU-hours."]}}